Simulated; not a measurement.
{"formula": "SrCuCr2O8", "space_group": "P-1", "property": "magnetic ground state among collinear orders", "method": {"name": "r²SCAN", "program": "dft", "known_error": "On insulators without a U in our tests, it told rightly whether a magnet has a net moment or is an antiferromagnet in 124 of 135, missed measured ordered moments by 0.4 μB on average, and gave an order to 9 of 22 that really have none. Its competing phases and elements may have used any of our builds. Put on one zero, their energies agreed within 0.13 meV per atom in nine of ten, but about one magnetic run in fifty ended in another state."}, "notes": ["The moments are spins alone, and a site's is that within a sphere whose radius is about 0.4 of its atom's shortest bond.", "A label such as O2 counts that element's sites, in the structure's order."], "caution": "Some of these results are doubtful; see the notes after them.", "values": {"magnetic_order": "ferromagnetic", "kind_of_order_is_decided_in_this_method": false, "net_moment_μB_per_formula_unit": 1.0, "magnetisation_T": 0.078, "site_moments_μB": {"Cu": 0.67, "O2": 0.05, "O4": 0.07}, "list_of_orders_from_another_structure_or_filling": [{"order": "parallel spins", "energy_meV_per_magnetic_atom": 0}, {"order": "spins opposed in none of the Cu–Cu pairs at 4.86 Å, none at 4.88 Å and all at 7.58 Å", "energy_meV_per_magnetic_atom": 0.0}, {"order": "spins opposed in all of the Cu–Cu pairs at 4.86 Å, none at 4.88 Å and all at 7.58 Å", "energy_meV_per_magnetic_atom": 1.2}, {"order": "spins opposed in all of the Cu–Cu pairs at 4.86 Å, none at 4.88 Å and none at 7.58 Å", "energy_meV_per_magnetic_atom": 1.2}]}, "structure": {"cell": {"a": 4.864, "b": 4.884, "c": 7.579, "alpha": 71.27, "beta": 87.77, "gamma": 62.12}, "sites": [["Sr", "1a", 0, 0, 0], ["Cu", "1f", 0.5, 0, 0.5], ["Cr", "2i", 0.2613, 0.4904, 0.7384], ["O", "2i", 0.0738, 0.4805, 0.3124], ["O", "2i", 0.2428, 0.8586, 0.6689], ["O", "2i", 0.3343, 0.3432, 0.9685], ["O", "2i", 0.4549, 0.7819, 0.3385]], "relaxed_in": "r²SCAN", "starting_structure": "a calculated one from the Alexandria database"}, "ground_state": {"method": "r²SCAN", "program": "dft", "energy_above_hull_meV_per_atom": 61}, "notes_on_the_results": {"notes": ["Opposed spins lay about as low or lower in the rougher runs, and that order may not have been relaxed in the structure by which parallel spins then gained, so the kind of order isn't decided.", "By their coarse meshes of k-points, the list's energies can be several meV off.", "The runs in the list of orders had another structure, spin state or filling of the orbitals than the ground state, so their energies don't measure the coupling of its spins.", "The crystal's relaxation began in space group R-3 with 12 atoms in the primitive cell, and didn't keep that symmetry.", "This is the lowest state found from 27 collinear starts. The list's distances and energies, per Cu, are from rougher runs with fewer k-points, on one structure close to the final one. With the two compared states relaxed and with the full k-points, the best other state (spins opposed in none of the pairs at 4.86 Å, all at 4.88 Å and all at 7.58 Å) lies 1.2 meV per Cu higher. The list leaves out further states, from +1.3 up.", "The starting structure's symmetry leaves electrons in a partly filled degenerate level, so strains that split it were tried too, and led to this state.", "Parallel spins gain 203 meV per Cu on leaving the crystal's symmetry, under which the electrons share a degenerate level's orbitals equally. That comes from filling some of those orbitals rather than others, together with the distortion, and mostly from the filling if the atoms hardly move.", "Without a U, the gap in r²SCAN of a compound with moments on an open d shell can be several times too narrow."]}}